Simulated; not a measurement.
{"formula": "SrLa3Cr4O12", "space_group": "Cm", "property": "surface energy and work function", "of": {"face": "(1 1 -1)", "terminations": ["1.5 O (out of 2 O), with 2 Cr at 0.83 Å, 2 O at 1.70 Å and La2O4 at 2.05 Å beneath it as cut", "0.5 O (out of 2 O), with SrLa at 0.29 Å beneath it as cut"]}, "method": {"name": "r²SCAN on a slab", "program": "dft", "known_error": "In our r²SCAN tests on four faces of Fe and Ni, work functions were 0.25 to 1.0 eV too low, and Fe's mean surface energy matched measurement; other magnets' are untested."}, "notes": ["The slab was started in the crystal's magnetic order, and no other was tried at the face.", "The surface stress is rough: in our test on one face of a metal, it went from 0.8 to 1.9 N/m with the mesh and the thickness.", "The moments are sizes, for each element's outermost atoms, however deep those lie. Each is within a sphere whose radius is about 0.4 of its atom's shortest bond, so a change in that bond at the face changes the value by that alone.", "The cut shares one plane's atoms unevenly between the two sides, and a face that ends in a whole plane can have very different values.", "The slab's two sides differ, so its energy and stress are their means, and any pair of numbers is in the order of the terminations.", "The slab's atoms weren't shaken in DFT, so any distortion that orders the orbitals at the face may have been missed. In our tests with a U on six faces whose ions have a choice of orbitals, shaking lowered two surface energies, by 12 and 23%.", "The slab is bare and stoichiometric. A learned potential (PET-OMat) chose its cut and starting positions, from which r²SCAN relaxed it, with its middle held. A reconstruction may have been missed, and no other thickness was tried.", "The remaining notes are on the crystal's structure and ground state.", "Without a U, r²SCAN can turn an insulating oxide or halide with moments into a metal.", "r²SCAN can give a metal moments that are too large, or that the real one lacks, and can choose the wrong order."], "caution": "Some of these results are doubtful; see the notes after them.", "structure": {"cell": {"a": 7.776, "b": 7.648, "c": 7.764, "beta": 90.49}, "sites": [["Sr", "2a", 0, 0, 0], ["La", "2a", 0.0001, 0, 0.5049], ["La", "2a", 0.4977, 0, 0.0048], ["La", "2a", 0.5055, 0, 0.5015], ["Cr", "4b", 0.2515, 0.2501, 0.2507], ["Cr", "4b", 0.2513, 0.2501, 0.7534], ["O", "2a", 0.2282, 0, 0.2901], ["O", "2a", 0.2831, 0, 0.7193], ["O", "2a", 0.7152, 0, 0.7805], ["O", "2a", 0.7717, 0, 0.2244], ["O", "4b", 0.0011, 0.279, 0.2551], ["O", "4b", 0.0015, 0.2208, 0.7446], ["O", "4b", 0.2516, 0.2841, 0.5022], ["O", "4b", 0.2556, 0.2178, 0.0017]], "relaxed_in": "r²SCAN", "starting_structure": "a calculated one from the Materials Project", "slab": {"atoms": 120, "thickness_A": 13.4, "surface_cell": {"a": 10.94, "b": 10.9, "gamma": 59.9}}}, "values": {"mean_surface_energy_J_per_m2": 1.75, "work_function_eV": [4.94, 3.01], "mean_tensile_surface_stress_averaged_over_directions_N_per_m": -1.0, "outer_atoms_move_out_from_slab_middle_A": [{"O": {"least": -0.15, "greatest": 0.54}}, {"O": -0.17}], "moment_within_spheres_of_topmost_atoms_μB": [{"Cr": {"least": 1.11, "greatest": 2.02}}, {"Cr": {"least": 1.48, "greatest": 1.98}}], "their_moment_within_spheres_in_the_crystal_μB": [{"Cr": 2.15}, {"Cr": 2.15}]}, "ground_state": {"method": "r²SCAN", "program": "dft", "energy_above_hull_meV_per_atom": 0, "magnetic_order": "antiferromagnetic"}, "notes_on_the_results": {"notes": ["Relaxing moves O atoms by up to 1.4 Å, so the values are of a face that has rearranged, and may no longer end as it was cut.", "The cut breaks 17.4 La–O (2.43 to 2.95 Å), 11.6 Cr–O (1.94 to 1.97 Å) and 8.7 Sr–O (2.50 to 2.91 Å) bonds per nm², for the two new faces together.", "In r²SCAN+U (U = 1 eV on Cr) the crystal is a metal. Here it's relaxed and cut without the U, which our slabs keep only for closed shells, or for magnets with a clear gap. The slab's d or f electrons may still have settled in other orbitals than the crystal's, which isn't checked directly.", "Another cut of this face gives 1.76 J/m², as the mean of its two sides.", "The remaining notes are on the crystal's structure and ground state.", "The crystal's relaxation began in space group P1 with 20 atoms in the primitive cell, and ended within 0.03 Å of the higher symmetry of space group Cm.", "The ground state's Fermi level lies about 0.3 eV below a gap of about 1.7 eV, with 2 holes between them for every 40 atoms. A functional without exact exchange, or a high symmetry, can spread out a carrier that the real crystal traps."]}, "run_times": {"this_property": ["The learned potential PET-OMat, first guess at the structure, which DFT may not use (40 atoms): 17 s on 4 vCPUs (Intel Xeon).", "The learned potential PET-OMat, screening and relaxations of candidate slabs, 6 runs: from 11 s (at most 96 atoms) to 8.3 min (at most 163 atoms, 7 faces) on 16 vCPUs, summing to 23 min.", "r²SCAN relaxation in a fixed cell, 4 runs (80 atoms, spin-polarised, cell with vacuum): from 7.7 min (25 k-points, 8 steps) to 26 min (20 k-points, 9 steps) on 16 vCPUs, summing to 57 min.", "r²SCAN relaxation in a fixed cell, 2 runs (120 atoms, 16 k-points, spin-polarised, cell with vacuum): 25 min (12 steps) and 35 min (23 steps) on 32 vCPUs (Intel Xeon).", "r²SCAN single point, 9 runs (spin-polarised): from 2.3 min (40 atoms, 375 k-points) to 25 min (120 atoms, 25 k-points, cell with vacuum) on 16 vCPUs, summing to 75 min.", "r²SCAN single point with band energies (120 atoms, 25 k-points, bands at 14 k-points, spin-polarised, cell with vacuum): 15 min on 16 vCPUs (AMD EPYC).", "Together these used 77 vCPU-hours.", "These runs were for 6 cuts of its faces together."]}}